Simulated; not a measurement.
{"formula": "C32H34N4O6", "space_group": "P-1", "property": "spin–orbit splittings at the band edges", "method": {"name": "r²SCAN with spin–orbit coupling", "program": "dft", "known_error": "In our tests on 11 semiconductors with no atom heavier than tellurium, r²SCAN's split-off energies were typically 5% under the measured ones (in Carrier and Wei, arXiv:cond-mat/0403409), while its gaps are usually too narrow, and its spin splittings have had only one test against measurement (Sakano et al., arXiv:1205.3005)."}, "notes": ["The bands, and so the gap, were made self-consistent with spin–orbit coupling, with no atom moved.", "The crystal has an inversion, which with time reversal keeps every level twofold, so no band's spins are split.", "Coordinates of k are in the reciprocal axes of the conventional cell."], "caution": "The crystal's structure or ground state is in some doubt; see the notes after the results.", "structure": {"cell": {"a": 6.849, "b": 6.975, "c": 15.209, "alpha": 77.68, "beta": 82.96, "gamma": 70.93}, "sites": [["C", "2i", 0.0055, 0.1166, 0.3457], ["C", "2i", 0.026, 0.3058, 0.8506], ["C", "2i", 0.0309, 0.7053, 0.5322], ["C", "2i", 0.0289, 0.6536, 0.2377], ["C", "2i", 0.0732, 0.725, 0.983], ["C", "2i", 0.0919, 0.147, 0.418], ["C", "2i", 0.125, 0.6787, 0.0781], ["C", "2i", 0.1918, 0.1454, 0.1189], ["C", "2i", 0.1935, 0.7617, 0.6759], ["C", "2i", 0.229, 0.5929, 0.558], ["C", "2i", 0.2377, 0.5942, 0.2569], ["C", "2i", 0.3033, 0.0245, 0.4389], ["C", "2i", 0.3327, 0.6186, 0.0979], ["C", "2i", 0.3895, 0.5761, 0.1858], ["C", "2i", 0.4242, 0.0837, 0.1177], ["C", "2i", 0.4963, 0.0254, 0.2132], ["H", "2i", 0.0262, 0.3189, 0.5264], ["H", "2i", 0.0877, 0.3337, 0.7069], ["H", "2i", 0.0925, 0.0003, 0.3065], ["H", "2i", 0.1189, 0.2766, 0.1529], ["H", "2i", 0.1328, 0.0184, 0.1522], ["H", "2i", 0.187, 0.2621, 0.8652], ["H", "2i", 0.2609, 0.7783, 0.7336], ["H", "2i", 0.3262, 0.4755, 0.521], ["H", "2i", 0.3376, 1.0022, 0.7878], ["H", "2i", 0.3797, 0.8963, 0.4035], ["H", "2i", 0.4194, 0.1497, 0.2509], ["H", "2i", 0.4517, 0.606, 0.0438], ["H", "2i", 0.4393, 0.4988, 0.3495], ["H", "2i", 0.4771, 0.212, 0.0812], ["H", "2i", 0.4633, 0.8853, 0.2499], ["H", "2i", 0.4928, 0.955, 0.0818], ["H", "2i", 0.4482, 0.4697, 0.801], ["O", "2i", 0.1318, 0.2034, 0.0268], ["O", "2i", 0.2001, 0.7032, 0.9194], ["O", "2i", 0.2845, 0.5587, 0.3433], ["N", "2i", 0.3097, 0.6181, 0.6292], ["N", "2i", 0.4, 0.067, 0.4958]], "relaxed_in": "r²SCAN+rVV10", "starting_structure": "a measured one from the Crystallography Open Database"}, "values": {"r²SCAN_gap_without_the_coupling_eV": 1.76, "r²SCAN_gap_with_the_coupling_eV": 1.76, "valence_top_at": "Γ", "conduction_bottom_at": "zone-boundary point k = (0, 0.5, 0.5)", "valence_spin_splitting_meV": 0, "valence_spin_splitting_coefficient_α_eV_Å": 0, "conduction_spin_splitting_meV": 0, "conduction_spin_splitting_coefficient_α_eV_Å": 0}, "ground_state": {"method": "r²SCAN+rVV10", "program": "dft", "energy_above_hull_meV_per_atom": 197, "magnetic_order": "none"}, "notes_on_the_results": {"notes": ["Without the coupling, neither edge is a threefold level that lies clear of the other bands, so no split-off energy is given.", "The remaining notes are on the crystal's structure and ground state.", "Its volume ends 9% smaller than in the measured structure from which it began. The calculation leaves out thermal and zero-point expansion.", "In our tests on crystals of molecules, so narrow a gap in r²SCAN+rVV10 was typically 25 to 40% narrower than HSE06's, which may itself be too narrow."]}, "run_times": {"this_property": ["r²SCAN single point, 2 runs (76 atoms): 14 s (18 k-points) and 39 s (60 k-points) on 16 vCPUs (Intel Xeon).", "r²SCAN single point with band energies, 2 runs (76 atoms, 18 k-points): 40 s (bands at 71 k-points) and 61 s (bands at 44 k-points) on 16 vCPUs (Intel Xeon).", "r²SCAN+SOC single point with band energies (76 atoms, 18 k-points, with a search for the band edges over many further k-points): 41 s on 16 vCPUs (Intel Xeon).", "Together these used 52 vCPU-minutes."]}}